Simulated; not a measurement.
{"formula": "MoCoNi2", "space_group": "Cmcm", "property": "electric field gradients and quadrupole couplings", "method": {"name": "r²SCAN", "program": "our DFT code", "known_error": "In our tests on 74 crystals, none a known magnet or with a U, 83 quadrupole couplings lay typically 10% from the measured ones, but small ones can be far off, and in four salts with nearly degenerate d orbitals Fe's Mössbauer splittings were mostly 1.6 to 3 times too large."}, "notes": ["The gradients are for atoms at rest. Vzz is the tensor's principal value of largest size. A coupling is the size of eQVzz/h, for the isotope's tabulated quadrupole moment Q (Stone, IAEA, INDC(NDS)-0833, 2021).", "The gradient at Ni is less sure than the known error says. In our repeats of gradients over 0.3 × 10²¹ V/m² that passed our other checks, our DFT code's and VASP's sizes differed by over a quarter at 17 of 48 sites of Ni and 12 of 44 of Ir, against 4% of all others.", "The gradients are those of the magnetic state, whose order, uneven filling of the orbitals or slight distortion can give a site a gradient or an asymmetry that the structure's symmetry forbids. Where it makes a site's atoms differ, the largest is given. An NQR line leaves out the hyperfine field of that order, which would split it.", "The remaining notes are on the crystal's structure and ground state.", "r²SCAN puts the magnetic metals Cr, Fe and Co too low in energy beside many of their compounds, so one that has been made can seem unstable, most of all where that element is among its competing phases.", "r²SCAN can give a metal moments that are too large, or that the real one lacks, and can choose the wrong order."], "caution": "Some of these results are doubtful; see the notes after them.", "structure": {"cell": {"a": 5.007, "b": 8.899, "c": 4.163}, "sites": [["Mo", "4c", 0, 0.173, 0.25], ["Co", "4c", 0, 0.6679, 0.25], ["Ni", "8g", 0.2469, 0.4222, 0.25]], "relaxed_in": "r²SCAN", "starting_structure": "a calculated one from the Alexandria database"}, "values": {"sites": {"Mo": {"Vzz_1e21_V_per_m2": -2.79, "asymmetry": 0.05, "isotope": "95Mo", "quadrupole_coupling_size_MHz": 1.48, "highest_NQR_line_MHz": 0.445}, "Co": {"Vzz_1e21_V_per_m2": 1.79, "asymmetry": 0.22, "Vzz_axis": "along a (towards a neighbouring Mo)", "isotope": "59Co", "quadrupole_coupling_size_MHz": 18.2, "highest_NQR_line_MHz": 3.88}, "Ni": {"Vzz_1e21_V_per_m2": 1.43, "asymmetry": 0.87, "isotope": "61Ni", "quadrupole_coupling_size_MHz": 5.61, "highest_NQR_line_MHz": 3.14}}}, "ground_state": {"method": "r²SCAN", "program": "our DFT code", "energy_above_hull_meV_per_atom": 71, "magnetic_order": "antiferromagnetic"}, "notes_on_the_results": {"notes": ["By Löwdin's projections, Co's d orbitals hold 7.77 electrons, and dxy + dx²−y² − (dxz + dyz)/2 − dz² is +0.05, with z along the axis of Vzz. These counts move charge from anions to cations, so they compare only between sites with like neighbours, and to about 0.03 electron. A positive imbalance makes Vzz more positive, but uneven p orbitals, which aren't counted, often outweigh it.", "At Mo and Ni, a coarser mesh of k-points may change the gradient by up to a quarter, or by 0.04 × 10²¹ V/m² where it is small.", "Where the asymmetry is near 1, Vzz's sign and axis say little."]}, "run_times": {"this_property": ["Our DFT code, r²SCAN single point with electric field gradients, 2 runs (16 atoms, spin-polarised): 46 s (448 k-points) and 54 s (990 k-points) on 16 vCPUs (AMD EPYC).", "Our DFT code, r²SCAN single point (16 atoms, 448 k-points, spin-polarised): 46 s on 16 vCPUs (AMD EPYC).", "Together these used 39 vCPU-minutes."]}}